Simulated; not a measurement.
{"formula": "Y2MgCrO6", "space_group": "P-1", "property": "phonon spectrum", "method": {"name": "harmonic phonons by finite displacements in r²SCAN+U", "program": "Our DFT code for the forces and phonopy 4.13 for the interpolation, with our own scripts for the force constants and sums", "known_error": "In our tests of r²SCAN, 11 of 136 crystals with a measured structure had an imaginary mode, and in 7 crystals whose lowest mode was at 20i to 73i cm⁻¹, VASP's lay within 9 cm⁻¹ of it."}, "notes": ["The force constants are from frozen waves at 8 distinct wavevectors, on a superlattice that is at least 10 Å across.", "The LO–TO splitting is from Born charges and ε∞ found by perturbation theory in our DFT code with PBEsol+U, on the crystal as relaxed in PBEsol+U, with a U of 2.8 eV on Cr, so the longitudinal modes and the highest frequency are less sure than the rest.", "The optical frequencies at Γ are without the shift of the longitudinal modes.", "The zone's boundary is listed only where a wave doubles the cell.", "The dispersion's lines are in the reciprocal axes of the conventional cell, and run from Γ up to the wave that doubles the primitive cell. A point with * is interpolated, which is least sure for the lowest branches, and can make a real mode imaginary. At ζ = 0 the longitudinal modes have their shift for that direction.", "A negative frequency is an imaginary one.", "Wavevectors q are in the reciprocal axes of the conventional cell.", "The remaining notes are on the crystal's structure and ground state.", "r²SCAN+U can choose the wrong magnetic order, or give one to a crystal that really has none."], "caution": "Some of these results are doubtful; see the notes after them.", "values": {"has_imaginary_modes": true, "most_imaginary_frequency_cm-1": -137, "most_imaginary_at": "q = (1/2, 0, 0)", "highest_frequency_cm-1": 746, "optical_frequencies_at_gamma_cm-1": [52, 112, 170, 185, 209, 219, 247, 250, 270, 290, 340, 378, 384, 386, 421, 436, 448, 457, 463, 468, 498, 518, 539, 559, 590, 643, 730], "highest_longitudinal_frequency_at_gamma_cm-1": 736, "frequencies_at_zone_boundary_cm-1": {"q = (1/2, 0, 0)": [-137, 74, 101, 139, 169, 169, 203, 204, 218, 226, 249, 282, 316, 358, 371, 385, 394, 413, 429, 439, 471, 485, 524, 545, 561, 587, 597, 626, 653, 727], "q = (1/2, 1/2, 0)": [-63, 76, 123, 131, 147, 156, 172, 181, 254, 264, 268, 295, 320, 323, 361, 381, 399, 410, 418, 425, 441, 475, 513, 536, 550, 566, 572, 603, 727, 746], "q = (0, 1/2, 0)": [-45, 75, 105, 125, 129, 153, 181, 209, 225, 257, 270, 275, 317, 329, 350, 383, 394, 403, 427, 433, 440, 454, 503, 543, 555, 584, 596, 601, 713, 736], "q = (0, 0, 1/2)": [46, 70, 114, 114, 166, 178, 192, 199, 242, 270, 278, 316, 320, 363, 370, 378, 390, 391, 413, 434, 470, 490, 500, 520, 532, 548, 562, 632, 714, 727], "q = (1/2, 0, 1/2)": [66, 77, 96, 117, 150, 187, 204, 205, 248, 273, 285, 325, 329, 360, 367, 377, 395, 397, 423, 429, 473, 478, 500, 506, 530, 547, 565, 623, 722, 727], "q = (1/2, 1/2, 1/2)": [90, 98, 110, 128, 136, 174, 195, 198, 216, 252, 314, 326, 332, 340, 340, 369, 392, 393, 427, 428, 470, 478, 504, 540, 550, 571, 605, 655, 667, 713], "q = (0, 1/2, 1/2)": [92, 108, 110, 130, 132, 171, 199, 210, 211, 265, 280, 306, 317, 344, 345, 357, 369, 386, 418, 427, 459, 482, 493, 543, 552, 565, 605, 648, 670, 708]}, "dispersion_cm-1": {"(ζ, 0, 0)": {"ζ = 0": [0, 0, 0, 57, 112, 170, 185, 209, 232, 250, 251, 271, 329, 366, 383, 384, 414, 430, 448, 452, 463, 466, 498, 499, 518, 559, 590, 626, 674, 730], "ζ = 1/4*": [-109, 74, 107, 123, 129, 156, 188, 211, 217, 242, 258, 269, 315, 372, 378, 384, 402, 413, 425, 445, 470, 478, 515, 528, 548, 564, 590, 620, 670, 735], "ζ = 1/2": [-137, 74, 101, 139, 169, 169, 203, 204, 218, 226, 249, 282, 316, 358, 371, 385, 394, 413, 429, 439, 471, 485, 524, 545, 561, 587, 597, 626, 653, 727]}, "(0, ζ, 0)": {"ζ = 0": [0, 0, 0, 52, 112, 170, 185, 209, 221, 250, 257, 272, 316, 344, 377, 384, 393, 431, 448, 456, 463, 465, 498, 518, 520, 559, 589, 613, 704, 730], "ζ = 1/4*": [-46, 67, 85, 118, 128, 162, 173, 203, 224, 231, 252, 268, 329, 344, 363, 389, 396, 411, 424, 447, 453, 463, 499, 538, 550, 558, 593, 609, 708, 734], "ζ = 1/3*": [-50, 85, 86, 126, 148, 150, 166, 213, 218, 240, 255, 269, 326, 339, 358, 393, 394, 406, 418, 441, 450, 456, 501, 544, 550, 569, 596, 606, 711, 735], "ζ = 1/2": [-45, 75, 105, 125, 129, 153, 181, 209, 225, 257, 270, 275, 317, 329, 350, 383, 394, 403, 427, 433, 440, 454, 503, 543, 555, 584, 596, 601, 713, 736]}, "(0, 0, ζ)": {"ζ = 0": [0, 0, 0, 112, 120, 170, 185, 209, 228, 249, 250, 272, 301, 352, 378, 384, 418, 436, 448, 450, 463, 465, 494, 498, 518, 554, 559, 643, 693, 730], "ζ = 1/4*": [45, 66, 91, 125, 143, 164, 197, 205, 222, 243, 262, 285, 330, 350, 373, 378, 410, 417, 425, 443, 463, 488, 503, 508, 523, 542, 566, 637, 701, 732], "ζ = 1/2": [46, 70, 114, 114, 166, 178, 192, 199, 242, 270, 278, 316, 320, 363, 370, 378, 390, 391, 413, 434, 470, 490, 500, 520, 532, 548, 562, 632, 714, 727]}}, "density_of_states": {"bin_width_cm-1": 40, "percent_of_modes": [0, 2, 7, 7, 6, 6, 7, 5, 6, 9, 9, 6, 5, 7, 5, 3, 1, 3, 3], "percent_imaginary": 1.4}, "mean_frequency_cm-1": null, "zero_point_energy_meV_per_atom": null, "vibrational_entropy_J_per_K_mol_atoms": null, "isochoric_heat_capacity_J_per_K_mol_atoms": null}, "structure": {"cell": {"a": 5.314, "b": 5.381, "c": 5.362, "alpha": 91.33, "beta": 119.1, "gamma": 119.15}, "sites": [["Y", "2i", 0.4977, 0.7252, 0.2472], ["Mg", "1a", 0, 0, 0], ["Cr", "1g", 0, 0.5, 0.5], ["O", "2i", 0.1204, 0.3187, 0.8103], ["O", "2i", 0.1299, 0.3216, 0.3238], ["O", "2i", 0.4727, 0.8461, 0.7417]], "relaxed_in": "r²SCAN+U (U = 1 eV on Cr)", "starting_structure": "a calculated one from the Alexandria database"}, "ground_state": {"method": "r²SCAN+U", "program": "our DFT code", "energy_above_hull_meV_per_atom": 54, "magnetic_order": "antiferromagnetic", "kind_of_order_is_decided_in_this_method": false}, "notes_on_the_results": {"notes": ["There are imaginary modes at 3 of the 8 wavevectors that were calculated. The lowest calculated mode is 137i cm⁻¹ at q = (1/2, 0, 0). It has 50% of its kinetic energy on O and 50% on Y, and moves the atoms mostly along c. O moves furthest. So the crystal would distort at 0 K, unless zero-point motion prevents it. Heat can make such a structure stable, which harmonic phonons can't show.", "The sums over the modes don't count as values, since they need every mode to be real. With every imaginary mode, which is 1.4% of all, taken as a real one of the same size, the sums over the zone give a mean frequency of 364 cm⁻¹, a zero-point energy of 67.6 meV per atom, and at 298 K an entropy of 18.6 and a heat capacity of 18.9 J/(K·mol of atoms).", "The forces are those of its calculated antiferromagnetic order at 0 K.", "The remaining notes are on the crystal's structure and ground state.", "Another structure of this formula, one from our own calculations in space group P2_1/c, lies 51 meV per atom below the crystal.", "The magnetic order is undecided, since the lowest states are too close to rank with confidence.", "The gap depends on the order: in r²SCAN+U and on the same k-points, another state, with a net moment of 2.0 μB per formula unit, has a gap that is 0.29 eV narrower.", "In our tests on oxides of tetravalent or pentavalent Cr, so narrow a gap in r²SCAN with a U was typically a quarter of HSE06's. So it may be several times too narrow, though the only one that we could set against measurement was too wide."]}, "run_times": {"this_property": ["Our DFT code, r²SCAN+U single point, 151 runs (spin-polarised): from 34 s (20 atoms, 256 k-points) to 2.5 min (40 atoms, 128 k-points) on 16 vCPUs, summing to 3.6 h.", "Our DFT code, PBEsol+U single point, 4 runs (20 atoms, spin-polarised): from 7 s (60 k-points) to 22 s (196 k-points) on 16 vCPUs (AMD EPYC), summing to 57 s.", "Our DFT code, PBEsol+U single point, 2 runs (20 atoms, 24 k-points, spin-polarised, light settings): 7 to 12 s each on 4 vCPUs (AMD EPYC).", "Our DFT code, PBEsol+U search for the lowest filling of the orbitals, 2 runs (20 atoms, 12 k-points, spin-polarised, light settings): 6 to 66 s each on 4 vCPUs (AMD EPYC).", "Our DFT code, PBEsol+U relaxation (20 atoms, 96 k-points, spin-polarised, 6 steps): 26 s on 16 vCPUs (AMD EPYC).", "Our DFT code, PBEsol+U single point with band energies, 2 runs (20 atoms, 196 k-points, spin-polarised): 21 s (bands at 53 k-points) and 34 s (bands at 286 k-points) on 16 vCPUs (AMD EPYC).", "Our DFT code, PBEsol+U DFPT permittivity and Born charges with their ground state (20 atoms, 108 k-points, further k-points of its own for the field's response, spin-polarised): 75 s on 16 vCPUs (AMD EPYC).", "phonopy, phonon spectrum and thermal properties from given force constants (10 atoms): 8 s on 4 vCPUs (AMD EPYC).", "phonopy, phonon density of states from given force constants (10 atoms): 4 s on 4 vCPUs (AMD EPYC).", "phonopy, phonon dispersion from given force constants (10 atoms): 1 s on 4 vCPUs (AMD EPYC).", "Together these used 58 vCPU-hours."]}}